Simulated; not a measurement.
{"formula": "La4Al6O15", "space_group": "C2/c", "property": "lattice thermal conductivity", "of": {"temperature_K": 600}, "method": {"name": "the phonons' Boltzmann equation by relaxation times, with three-phonon and isotope scattering, and wave-like tunnelling between branches, on forces from r²SCAN", "program": "The DFT code and phono3py 4.13, with our own scripts for the force constants", "known_error": "In our tests near 300 K, some in PBEsol, crystals that were too anharmonic for this method or had imaginary modes came out at 0.3 to 4 times the measured value."}, "notes": ["The crystal is taken as perfectly ordered, and any mixing of its elements on one kind of site, as in a solid solution, would usually lower the conductivity, and greatly if their masses differ widely.", "An element's sites are numbered in the order in which the structure lists them.", "Wavevectors q are in the reciprocal axes of the conventional cell.", "The remaining notes are on the crystal's structure and ground state.", "The gap in r²SCAN is typically 20 to 30% too narrow, by our tests."], "caution": "Some of these results are doubtful; see the notes after them.", "structure": {"cell": {"a": 12.887, "b": 4.997, "c": 21.026, "beta": 93.5}, "sites": [["La", "8f", 0.1361, 0.2055, 0.3004], ["La", "8f", 0.145, 0.2229, 0.1024], ["Al", "8f", 0.0789, 0.2605, 0.6948], ["Al", "8f", 0.0842, 0.2904, 0.9143], ["Al", "8f", 0.1626, 0.1845, 0.4748], ["O", "4e", 0, 0.8867, 0.25], ["O", "8f", 0.0313, 0.1569, 0.6192], ["O", "8f", 0.0726, 0.3926, 0.1977], ["O", "8f", 0.0792, 0.3591, 0.4206], ["O", "8f", 0.1182, 0.1405, 0.988], ["O", "8f", 0.1791, 0.203, 0.8614], ["O", "8f", 0.1989, 0.1042, 0.7071], ["O", "8f", 0.2065, 0.3126, 0.551]], "relaxed_in": "r²SCAN", "starting_structure": "a calculated one from the Alexandria database"}, "values": {"conductivity_W_per_m_K": null}, "ground_state": {"method": "r²SCAN", "program": "dft", "energy_above_hull_meV_per_atom": 113, "magnetic_order": "none"}, "notes_on_the_results": {"notes": ["The conductivity isn't settled, since the fitted force constants give imaginary phonons, among them one of 6i cm⁻¹ at q = (1/2, 1/2, 1/2) (in the Brillouin zone of C2/c), with 48% of its kinetic energy on La (25% on La1 and 23% on La2), 39% on O and 12% on Al, which may be the fit's error or a real instability.", "With the imaginary modes simply left out, phono3py gives 1.2 W/(m K) at 600 K, as a mean over directions, with principal values from 1.0 to 1.4. That is by relaxation times and tunnelling, and without four-phonon scattering. It may be far off, and counts as no value. In our test in DFT, five real crystals with modes of up to 110i cm⁻¹ came out at 0.3 to 1.9 times their measured conductivities.", "Its harmonic spectrum, by frozen waves, leaves it unsettled whether any mode is imaginary. The lowest came out at 5i cm⁻¹ at q = (1/2, 1/2, 1/2)."]}, "run_times": {"this_property": ["Drawing of randomly displaced supercells: 12 s on 4 vCPUs (AMD EPYC).", "r²SCAN single point, 27 runs: from 54 s (150 atoms, 2 k-points) to 13 min (250 atoms, 2 k-points) on 4 vCPUs, summing to 86 min.", "r²SCAN single point, 5 runs: from 3 s (150 atoms, 3 k-points) to 4 s (250 atoms, 3 k-points) on one H100 GPU, summing to 19 s.", "r²SCAN single point, 42 runs: from 12 s (150 atoms, 3 k-points) to 90 s (250 atoms, 2 k-points) on 16 vCPUs, summing to 23 min.", "r²SCAN DFPT permittivity and Born charges with their ground state (50 atoms, 15 k-points, further k-points of its own for the field's response): 59 s on 16 vCPUs (AMD EPYC).", "phono3py, harmonic phonons, after a fit of force constants to given forces (50 atoms, 90 q-points): 18 min on 16 vCPUs (AMD EPYC).", "phono3py, phonon Boltzmann transport by relaxation times with three-phonon scattering, after a fit of force constants to given forces (50 atoms, 90 q-points): 25 min on 16 vCPUs (AMD EPYC).", "Together these used 23 vCPU-hours and 19 s of an H100."]}}